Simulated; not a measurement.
{"formula": "SrAg2SiS4", "space_group": "I222", "property": "point defect", "of": {"defect": "Li on Sr's site"}, "method": {"name": "r²SCAN supercell at one k-point, searched from several starting structures in PBEsol, corrected for its size, and set against HSE06's band edges", "program": "VASP 6.6.1, with our DFT code for the band edges and the permittivity, and pydefect 0.10.1 for the correction", "known_error": "Twenty-four acceptors' levels were 0.26 eV from measured ones on average, and mostly too deep; formation energies were 0.5 eV off for Schottky and Frenkel pairs, nearly all in halides, and a like calculation of neutral oxygen vacancies was 0.8 eV off."}, "notes": ["Charges from +1 to −1 were calculated, in a supercell of 48 atoms whose images lie 10.2 Å apart. There, at one mean-value k-point, away from Γ, VASP relaxed nine defect structures with PBEsol, and then, with r²SCAN, the best at each charge that the defect held. A relaxation stops, often at its first step in the second functional, once it is predicted to gain under 4 meV more in the first or 8 meV in the second, and that gain is counted. One that runs out of steps may have up to 50 meV left. The size correction (after Kumagai and Oba) uses a static permittivity of 10.4 to 14.7 by axis.", "Only the nearest neighbours are listed, so longer bonds may be left out.", "The remaining notes are on the crystal's structure and ground state.", "r²SCAN puts Cu's and Ag's filled d levels too high, so such a compound's gap is typically 0.6 to 1.1 eV too narrow, and can close."], "structure": {"cell": {"a": 6.747, "b": 6.841, "c": 7.626}, "sites": [["Ag", "4i", 0, 0, 0.2966], ["Sr", "2b", 0.5, 0, 0], ["Si", "2d", 0, 0.5, 0], ["S", "8k", 0.1827, 0.3164, 0.8422]], "relaxed_in": "r²SCAN", "starting_structure": "a calculated one, made by putting other elements into a structure from the Materials Project or the Crystallography Open Database and relaxing it with the learned potential PET-OMat"}, "values": {"host_band_gap_eV": 1.71, "stable_charges": [0, -1], "transition_levels": [{"charges": "0/-1", "above_valence_band_eV": 0.04, "below_conduction_band_eV": 1.67, "kind": "shallow acceptor"}], "formation_energy_with_fermi_level_at_valence_band_top_eV": {"0": 0.2, "-1": 0.24}, "formation_energy_with_fermi_level_in_mid_gap_eV": -0.62, "growth_for_these_energies": {"favours_the_defect": "most", "chemical_potentials_from_elements_at_0_K_eV": {"Li": -2.5, "Sr": -5.35}, "in_equilibrium_with": ["elemental S", "solid Ag₁₀Si₃S₁₁ from the Materials Project", "solid SiS₂ from the Materials Project", "solid Li₂SrSiS₄ from Alexandria"]}}, "ground_state": {"method": "r²SCAN", "program": "our DFT code", "energy_above_hull_meV_per_atom": 0, "magnetic_order": "none"}, "notes_on_the_results": {"notes": ["Aligned by the mean electrostatic potential, HSE06's valence-band top lies 0.43 eV below r²SCAN's, and its conduction-band bottom 0.15 eV above r²SCAN's, whose gap is 1.13 eV with the supercell's settings. Unless it is said below, a deep level stays put while those edges move, so its depth changes by that edge's shift.", "The level (0/−1) is shallow: no deeper state of its hole was found by a search that began in PBEsol, and a hydrogen-like model with a calculated band mass of 0.43 free-electron masses binds it by roughly 0.04 eV.", "At a charge of −1, it has 4 S at 2.61 to 2.83 Å, 6 Ag at 3.14 to 3.87 Å and 1 Si at 3.99 Å, where Sr had 8 S at 3.15 to 3.27 Å, 4 Ag at 3.76 Å and 2 Si at 3.81 Å (of which 1 Si is now 4.05 Å away and 4 S are now 4.03 to 4.42 Å away), and lies 1.3 Å off the site.", "With the Fermi level less than 1.47 eV below the conduction-band bottom its energy is below zero, so it would form until it had pushed the Fermi level back."]}, "run_times": {"this_property": ["Our DFT code, r²SCAN single point (8 atoms, 4×4×4 k-mesh): 5 s on 4 vCPUs (AMD EPYC).", "Our DFT code, HSE06 single point (8 atoms, 96 k-points): 4.3 min on 16 vCPUs (AMD EPYC).", "Our DFT code, r²SCAN single point with band energies (8 atoms, 108 k-points, bands at 4 k-points): 11 s on 4 vCPUs (AMD EPYC).", "Our DFT code, r²SCAN DFPT Γ-point phonons, permittivity and Born charges with their ground state (8 atoms, 96 k-points, further k-points of its own for the field's response): 96 s on 4 vCPUs (Intel Xeon Platinum 8488C).", "pydefect, finite-size charge corrections, 7 runs: 2 s each on 4 vCPUs (AMD EPYC), summing to 14 s.", "Its runs, timed or not, include those on the perfect crystal, and any on an element, but not those behind its hull of competing phases."]}}